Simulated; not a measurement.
{"formula": "Sc3SeBr7", "space_group": "P3m1", "property": "electric field gradients and quadrupole couplings", "method": {"name": "r²SCAN+rVV10", "program": "dft", "known_error": "In our tests on 74 crystals, 83 quadrupole couplings of various elements lay typically 10% from the measured ones, and within 25% four times in five, though small ones can be far off."}, "notes": ["The gradients are for atoms at rest. Vzz is the tensor's principal value of largest size. A coupling is the size of eQVzz/h, for the isotope's tabulated quadrupole moment Q (Stone, IAEA, INDC(NDS)-0833, 2021). A site's number counts its element's sites in the structure's order.", "The remaining notes are on the crystal's structure and ground state.", "The gap of a halide in r²SCAN+rVV10 is typically 25 to 35% too narrow, by our tests."], "values": {"sites": {"Sc": {"Vzz_1e21_V_per_m2": 0.28, "asymmetry": 0.76, "isotope": "45Sc", "quadrupole_coupling_size_MHz": 1.47, "highest_NQR_line_MHz": 0.296}, "Se": {"Vzz_1e21_V_per_m2": 0.33, "asymmetry": 0.0}, "Br1": {"Vzz_1e21_V_per_m2": -2.76, "asymmetry": 0.0, "Vzz_axis": "along c", "isotope": "79Br", "quadrupole_coupling_size_MHz": 20.6, "highest_NQR_line_MHz": 10.3}, "Br2": {"Vzz_1e21_V_per_m2": -15.3, "asymmetry": 0.25, "Vzz_axis": "at 89° to its shortest bond (to Sc)", "isotope": "79Br", "quadrupole_coupling_size_MHz": 115, "highest_NQR_line_MHz": 57.9}, "Br3": {"Vzz_1e21_V_per_m2": -15.5, "asymmetry": 0.16, "Vzz_axis": "at 89° to its shortest bond (to Sc)", "isotope": "79Br", "quadrupole_coupling_size_MHz": 116, "highest_NQR_line_MHz": 58.3}}}, "structure": {"cell": {"a": 7.652, "c": 6.219}, "sites": [["Sc", "3d", 0.1606, 0.8394, 0], ["Se", "1a", 0, 0, 0.2397], ["Br", "1b", "1/3", "2/3", 0.7443], ["Br", "3d", 0.4964, 0.5036, 0.2319], ["Br", "3d", 0.8361, 0.1639, 0.7498]], "relaxed_in": "r²SCAN+rVV10", "starting_structure": "a calculated one, made by putting other elements into a structure from the Materials Project or the Crystallography Open Database and relaxing it with the learned potential PET-OMat"}, "ground_state": {"method": "r²SCAN+rVV10", "program": "dft", "energy_above_hull_meV_per_atom": 19, "magnetic_order": "none"}, "notes_on_the_results": {"notes": ["By Löwdin's projections, Br1's p orbital along the axis of Vzz holds 1.81 electrons, and the two across it 1.79 each on average; Br2's p orbital along the axis of Vzz holds 1.88 electrons, and the two across it 1.76 each on average; Br3's p orbital along the axis of Vzz holds 1.88 electrons, and the two across it 1.76 each on average. These counts move charge from anions to cations, so they compare only between sites with like neighbours, and to about 0.03 electron. In our tests an imbalance of under 0.2 electron followed the gradient poorly."]}, "run_times": {"this_property": ["r²SCAN+rVV10 single point with electric field gradients (11 atoms, 150 k-points): 15 s on 4 vCPUs (AMD EPYC).", "r²SCAN+rVV10 single point (11 atoms, 150 k-points): 49 s on 4 vCPUs (Intel Xeon).", "Together these used 4.3 vCPU-minutes."]}}